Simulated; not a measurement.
{"defect": "a vacancy of O", "passivant": "2 F", "place": "1.2 Å into the amorphous ZrO₂ from interface 1, amorphous ZrO₂ under amorphous SiO₂", "stack": "amorphous ZrO₂ on amorphous SiO₂", "series": ["the passivants of one O vacancy (at O222, a vacancy of O) in a stack of amorphous ZrO₂ on amorphous SiO₂, by the passivant", "2 F, at the vacancy that O222 leaves in a stack of amorphous HfO₂ on amorphous SiO₂, and in stacks of the same bonding, by the share of Zr among Hf and Zr"], "model": "The clean cell has 225 atoms and is 11.0 × 11.0 Å in the plane. It repeats 12 Å of amorphous ZrO₂ and 12 Å of amorphous SiO₂, with no vacuum. The periodic stack has 12 Å of amorphous ZrO₂ and 12 Å of amorphous SiO₂, with two abrupt interfaces and no hydrogen. Both glasses were melted and quenched together, with walls to keep their cations from mixing, on the learned potential NEP89, and then annealed on the learned potential PET-MAD, while a restraint kept the layers from polarising along the normal. This one was chosen from 12 that r²SCAN relaxed, by their energies, gaps, built-in fields and odd coordinations. It was made with Hf, of which Zr then replaced all. r²SCAN aged it by keeping whichever of 483 local disturbances lowered it, and relaxed its atoms and its period at a fixed area. It is one model of many possible local structures.", "method": "Plane-wave PAW DFT in our DFT code, with waves that fade out about a cutoff of 510 eV and end at 561, the one k-point (¼, ¼, ¼) and 0.01 eV of Gaussian smearing. The meta-GGA r²SCAN and the screened hybrid HSE06 each relaxed all the atoms, at a fixed lattice. The learned potential PET-MAD, which knows no charge, relaxed 34 starts of the bare defect and 58 with the passivant, and proposed their forms. Rough neutral single points, and then the relaxed states' orbitals, suggested which charges could be stable with the Fermi level between about -0.8 and 6.7 eV on HSE06's scale below. No charge past ±4 was tried, nor past ±2 in a cell that differs from the clean one only by an O atom or an added H. r²SCAN relaxed the likeliest forms, and any that were built by rule, with the charge +2, +1 or 0 when bare and +2, +1 or 0 with the passivant. In each charge that the bare defect or the passivated one held, it also relaxed any new form among the lowest two that another learned potential found from those forms and 32 or more distortions. For the bare and the passivated defect that search had two rounds, whose starts and forms are counted together, repeats included. The second had more and other distortions, and handed up to twice as many forms to r²SCAN. HSE06 relaxed the lowest of them, and further starts. Each charge's lowest state was then solved again with a free spin and a search for lower electronic states. A charge counts only if it stays at the defect, and its periodic images are removed by this study's own solution of Komsa and Pasquarello's model for layered dielectrics. The single points are only of the charges that HSE06 holds. So small a cell can't show a shallow level. A layer's band edges are calculated apart, in the same functional on a k-mesh, and lined up by the potential at its inner atoms. They are the bulk material's, and lack a thin layer's confinement, though a monolayer's are those of the lone sheet. A crystal's have r²SCAN's shift from spin–orbit coupling, which nothing else has, and a glass's lie in the tails of its bands. No energy has vibrations or temperature.", "known_errors": "Against 10 measured activation energies of H₂'s reaction with dangling bonds and of the H's loss, with zero-point terms, HSE06 was 0.35 eV off on average (16% of their size). That missed our marks, but beat predicting no change between like cases. The others' mean misses were: HISS 0.36 eV (17%), r²SCAN 0.39 eV (18%). At the Si and Ge of a channel, its barriers counted from H₂ in the gas were on average 0.33 eV too low (21%), and its energies to free an H atom 0.48 eV too high (18%). Some of the measured barriers count from H₂ dissolved in the oxide, which could move that first error by 0.1 eV (6%) either way. Those are all in Si, SiGe, SiC or SiO₂, and no other material's, passivant's or step's energy was checked. r²SCAN's anharmonic X–H stretches were on average 2.6% from 12 measured ones, some of them on free surfaces. That failed our check, as it did no better between like cases than predicting no change. Against 10 measured levels of dangling bonds at Si and SiC under SiO₂, HSE06 was 0.58 eV off on average (28% of the gap). That failed our check, as it did no better between like cases than predicting no change. On Si its +1/0 levels were on average 0.31 eV too low (28%), and its 0/−1 levels 0.13 eV too high (12%). On SiC those of a C adatom over a second-layer C, which may not be the measured centre, were 2.01 eV too high (62%). Against 46 measured levels of main-group defects in bulk crystals, placed in the middle of such stacks' channels, HSE06 gave a value for 43, and was 0.13 eV off on average (7% of the gap). That missed our marks, but beat predicting no change between like cases. Against 24 measured levels of transition metals placed likewise, HSE06 was 0.18 eV off on average (13% of the gap). That passed our check. Against 9 measured levels in insulators, which are less surely assigned, HSE06 gave a value for 7, and was 0.54 eV off on average (8% of the insulator's calculated gap), mostly too low. That missed our marks, but beat predicting no change between like cases. Against 36 measured valence offsets at insulators, HSE06 was 0.73 eV off on average (36% of their size), mostly too low. That missed our marks, but beat predicting no change between like cases. HSE06's isotropic hyperfine couplings were a median of 22% from 9 measured ones. That missed our marks, but beat predicting no change between like cases. A 4×4 k-mesh moved r²SCAN's formation energies of seven defects by up to 0.03 eV (about 1%) in a stack on Si that is 12 Å wide, and a Si vacancy's by 0.18 eV (about 5%) in one of 11 Å. The search for forms had one round unless the method says two, and it can miss a lower one, above all in a glass. After one round, a harder search put some charge over 0.1 eV lower in r²SCAN in 18 of 70 random defects, by 0.55 eV on average (19% of those formation energies) and up to 1.3. After two, a third round did so in 8 of 50 others, by 0.47 eV on average (23% of those formation energies) and up to 1.0. A state with fewer than two unpaired electrons had our DFT code's light search for lower electronic states, and its standard one lowered none of 180 such states. In 139 defects, VASP's r²SCAN levels on the same structures differed by 0.02 eV on average (0.8% of the first layer's HSE06 gap). In 73 cases drawn at random, a wider search from another seed found a passivated form over 0.1 eV lower in r²SCAN for 21, by up to 3.44 eV (74% of its binding energy). In 69 cases, VASP's r²SCAN binding energy on the same structures differed by 0.03 eV on average (0.5%).", "notes": ["Where a charge has rebonded, that goes into its binding and reaction energies too.", "Bare: In HSE06's charge +2 every held start rebonded, so that the defect left the site at which it was made, or spread into the glass. A level to a charge that stayed includes that rearrangement, which needn't be undone when the carrier returns.", "Bare: No vacancy was annealed. An ionic glass can close up around an ionised one, so charge +2 may reach lower forms, which would raise its levels. In two bulk cells of amorphous IGZO, anneals gained 0.5 to 0.9 eV, though much of that may have been the glass's own ageing.", "Bare: A level within about 1 eV of an edge of amorphous ZrO₂ may be that of a carrier which the glass traps by itself, beside the defect.", "With the passivant: Other charges were tried only in r²SCAN, which gave none that HSE06 took up. This cell can't show a shallow level."], "conventions": "Edges, levels and orbitals count from each functional's own valence edge of amorphous ZrO₂, where that layer comes nearest to the bare defect. A built-in field makes that edge vary with depth, which moves any energy that changes the charge. A binding energy is what it takes to remove the passivant, and a reaction energy is negative where passivation gives energy off. An energy at an edge or at mid-gap has the Fermi level there in amorphous ZrO₂, and each defect in its lowest held charge. Atoms keep their numbers in the clean stack, added ones follow those, and z runs across the layers. Each near atom is at its periodic image nearest the defect, so a bond may cross the cell's edge. An IAO charge is an atom's charge in our DFT code's intrinsic atomic orbitals.", "band_edges_eV": {"HSE06": {"amorphous ZrO₂": {"valence": 0.0, "conduction": 5.06}, "amorphous SiO₂": {"valence": -0.76, "conduction": 6.71}}, "HISS": {"amorphous ZrO₂": {"valence": 0.0, "conduction": 5.85}, "amorphous SiO₂": {"valence": -0.87, "conduction": 7.67}}, "TASK": {"amorphous ZrO₂": {"valence": 0.0, "conduction": 4.67}, "amorphous SiO₂": {"valence": -0.76, "conduction": 7.74}}, "r²SCAN": {"amorphous ZrO₂": {"valence": 0.0, "conduction": 3.99}, "amorphous SiO₂": {"valence": -0.64, "conduction": 5.73}}}, "binding_energy_eV": {"against 2 free F atoms": {"with both in charge 0": {"HSE06": 11.79, "HISS": 12.11, "r²SCAN": 12.4}, "at the valence edge": {"HSE06": 2.99, "HISS": 2.13, "r²SCAN": 5.0}, "at mid-gap": {"HSE06": 8.06, "HISS": 7.98, "r²SCAN": 8.99}, "at the conduction edge": {"HSE06": 11.79, "HISS": 12.11, "r²SCAN": 12.4}}}, "reaction_energy_at_mid-gap_eV": {"exchanging atoms with F₂ molecules": {"HSE06": -6.5, "HISS": -6.68, "r²SCAN": -7.28}, "from 2 HF, giving off H₂": {"HSE06": -0.69, "HISS": -0.6, "r²SCAN": -1.65}}, "effect on the gap of amorphous ZrO₂": {"bare, it has a deep level in the gap, with a charge that has rebonded; with the passivant, it is neutral across the gap": ["HSE06", "HISS", "r²SCAN"]}, "lowest_held_charges_as_the_Fermi_level_rises_through_that_gap": {"bare": {"HSE06": ["+2", "0"], "HISS": ["+2", "0"], "TASK": ["+2", "0"], "r²SCAN": ["+2", "0"]}, "passivated": {"HSE06": ["0"], "HISS": ["0"], "r²SCAN": ["0"]}}, "charge_transition_levels_eV": {"bare": {"+2/+1, which are never the lowest together in HSE06": {"HSE06": 5.06, "HISS": 5.65, "TASK": 4.77, "r²SCAN": 4.37}, "+2/0": {"HSE06": 4.4, "HISS": 4.99, "TASK": 4.07, "r²SCAN": 3.7}, "+1/0, which are never the lowest together in HSE06": {"HSE06": 3.74, "HISS": 4.34, "TASK": 3.37, "r²SCAN": 3.03}}, "passivated": "No deep level was found."}, "agreement_of_the_functionals": {"spread_of_the_binding_energy_at_mid-gap": "1.01 eV, or 13% of HSE06's binding energy", "all_give_the_reaction_with_the_elements_one_sign": true, "all_give_one_effect_on_the_gap": true}, "bare_at_mid-gap_in_HSE06": [{"charge": "+2", "net_spin_moment_mu_B": 0, "atoms": [{"atom": "Zr24", "bonds_angstrom": {"O162": 1.975, "O72": 1.992, "O80": 2.065, "O191": 2.114, "O195": 2.192, "O161": 2.528}, "iao_charge": 1.68, "iao_charge_in_the_clean_stack": 1.67}, {"atom": "Zr40", "bonds_angstrom": {"O46": 1.98, "O50": 2.056, "O114": 2.105, "O198": 2.179, "O209": 2.267, "O207": 2.398}, "iao_charge": 1.75, "iao_charge_in_the_clean_stack": 1.73}, {"atom": "Zr20", "bonds_angstrom": {"O106": 2.019, "O80": 2.079, "O69": 2.111, "O91": 2.164, "O195": 2.193, "O109": 2.205, "O50": 2.613}, "iao_charge": 1.6, "iao_charge_in_the_clean_stack": 1.61}, {"atom": "Zr1", "bonds_angstrom": {"O224": 1.958, "O210": 2.029, "O215": 2.073, "O43": 2.112, "O47": 2.125}, "iao_charge": 1.65, "iao_charge_in_the_clean_stack": 1.63}, {"atom": "O79", "bonds_angstrom": {"Zr3": 2.044, "Zr35": 2.157, "Zr6": 2.213}, "bond_angles_degrees": [99.6, 121.1, 128.8], "iao_charge": -0.82, "iao_charge_in_the_clean_stack": -0.76}, {"atom": "Zr3", "bonds_angstrom": {"O78": 1.959, "O79": 2.044, "O80": 2.054, "O114": 2.18, "O210": 2.228, "O109": 2.34}, "iao_charge": 1.62, "iao_charge_in_the_clean_stack": 1.6}, {"atom": "O120", "bonds_angstrom": {"Zr35": 2.096, "Zr38": 2.1, "Zr2": 2.124}, "bond_angles_degrees": [100.2, 116.3, 140.7], "iao_charge": -0.8, "iao_charge_in_the_clean_stack": -0.81}, {"atom": "Zr6", "bonds_angstrom": {"O107": 2.033, "O119": 2.072, "O98": 2.139, "O171": 2.185, "O79": 2.213, "O77": 2.219, "O191": 2.34}, "iao_charge": 1.61, "iao_charge_in_the_clean_stack": 1.64}], "distances_across_the_defect_angstrom": {"Zr24–Zr20": 3.4, "Zr40–Zr20": 4.35, "Zr24–Zr40": 4.94}, "new_bonds_angstrom": {"Zr3–O210": 2.23, "Zr6–O79": 2.21, "Zr9–O64": 2.5, "Zr12–O74": 2.68, "Zr14–O171": 2.29, "Zr20–O80": 2.08, "Zr24–O161": 2.53, "Zr35–O120": 2.1, "Zr36–O179": 2.23, "Zr40–O209": 2.27}, "broken_bonds_angstrom": {"Zr1–O79": 3.11, "Zr3–O120": 3.32, "Zr6–O80": 3.74, "Zr9–O204": 3.26, "Zr11–O69": 3.4, "Zr12–O194": 3.23, "Zr17–O78": 3.49, "Zr35–O43": 3.23, "Zr36–O162": 3.58}, "largest_move_of_a_host_atom_angstrom": {"within 5 Å": 1.66, "beyond": 1.02}, "included_correction_for_periodic_images_eV": 0.21}], "passivated_in_HSE06": [{"charge": "0", "net_spin_moment_mu_B": 0, "atoms": [{"atom": "F226", "bonds_angstrom": {"Zr40": 2.07, "Zr24": 2.112}, "bond_angles_degrees": [142.1], "iao_charge": -0.48}, {"atom": "F227", "bonds_angstrom": {"Zr24": 2.095, "Zr20": 2.148}, "bond_angles_degrees": [105.1], "iao_charge": -0.5}, {"atom": "Zr24", "bonds_angstrom": {"O72": 1.947, "O80": 2.011, "O162": 2.081, "F227": 2.095, "F226": 2.112, "O191": 2.198}, "iao_charge": 1.75, "iao_charge_in_the_clean_stack": 1.67}, {"atom": "Zr40", "bonds_angstrom": {"O46": 2.002, "F226": 2.07, "O50": 2.092, "O198": 2.21, "O207": 2.247, "O209": 2.269, "O114": 2.418}, "iao_charge": 1.74, "iao_charge_in_the_clean_stack": 1.73}, {"atom": "Zr20", "bonds_angstrom": {"O195": 2.083, "O69": 2.127, "O91": 2.137, "F227": 2.148, "O80": 2.168, "O106": 2.245, "O109": 2.381, "O50": 2.491}, "iao_charge": 1.65, "iao_charge_in_the_clean_stack": 1.61}, {"atom": "Zr1", "bonds_angstrom": {"O210": 1.92, "O224": 2.02, "O47": 2.052, "O215": 2.057, "O43": 2.132}, "iao_charge": 1.61, "iao_charge_in_the_clean_stack": 1.63}, {"atom": "O79", "bonds_angstrom": {"Zr3": 2.034, "Zr35": 2.11, "Zr6": 2.251}, "bond_angles_degrees": [101.8, 106.4, 116.1], "iao_charge": -0.8, "iao_charge_in_the_clean_stack": -0.76}, {"atom": "Zr6", "bonds_angstrom": {"O107": 2.057, "O98": 2.126, "O119": 2.137, "O77": 2.151, "O171": 2.246, "O79": 2.251, "O191": 2.368}, "iao_charge": 1.64, "iao_charge_in_the_clean_stack": 1.64}], "distances_across_the_defect_angstrom": {"Zr24–Zr20": 3.37, "Zr24–Zr40": 3.95, "Zr40–Zr20": 4.2}, "new_bonds_angstrom": {"Zr6–O79": 2.25, "Zr9–O64": 2.69, "Zr9–O100": 2.63, "Zr14–O171": 2.47, "Zr20–O80": 2.17, "Zr20–F227": 2.15, "Zr24–F226": 2.11, "Zr24–F227": 2.1, "Zr35–O120": 2.28, "Zr39–O105": 2.45, "Zr40–O209": 2.27, "Zr40–F226": 2.07, "O44–Si136": 1.97}, "broken_bonds_angstrom": {"Zr1–O79": 3.14, "Zr6–O80": 3.29, "Zr9–O204": 3.14, "Zr10–O220": 2.97, "Zr11–O69": 3.19, "Zr17–O78": 3.21, "Zr24–O195": 3.08, "Zr28–O89": 3.06, "Zr35–O43": 3.24}, "largest_move_of_a_host_atom_angstrom": {"within 5 Å": 1.31, "beyond": 0.84}, "included_correction_for_periodic_images_eV": 0.0, "near_atoms_angstrom": {"F227": [1.14, -0.03, -0.21], "F226": [-0.97, 0.14, 0.84], "Zr24": [-0.09, -1.68, 0.23], "O80": [-0.39, -1.32, -1.73], "O50": [-0.36, 1.92, -1.32], "Zr20": [1.07, 0.15, -2.35], "Zr40": [-1.9, 1.84, 0.1], "O72": [1.36, -2.13, 1.46], "O114": [-2.68, 0.01, -1.28], "O162": [-2.02, -2.11, 0.85], "O46": [-0.89, 2.66, 1.62], "O195": [2.16, -1.55, -1.87], "O49": [0.65, 1.03, 3.03], "O91": [2.99, 0.77, -1.66], "O207": [-3.41, 0.73, 1.33], "O191": [-0.15, -3.78, -0.39], "Zr3": [-1.99, -1.35, -3.0], "Zr36": [-3.82, -0.92, 0.13], "O109": [-0.74, 0.03, -3.9], "O179": [3.81, -1.39, 0.74], "O197": [-1.51, -1.9, 3.38], "O69": [1.55, 1.97, -3.35], "Zr10": [3.98, -0.97, -1.14], "O198": [-3.16, 2.59, -1.55], "O106": [1.72, -0.85, -4.25], "O79": [-2.11, -3.36, -2.77], "O209": [-3.48, 3.33, 0.75], "O107": [0.55, -3.08, -4.01], "O210": [-4.35, -2.69, -0.56], "O77": [1.93, -4.28, -2.16], "Zr6": [-0.15, -4.47, -2.66], "O98": [-1.08, 4.74, -1.98], "O215": [4.31, -2.83, -2.06], "O119": [0.9, 4.98, -3.69], "Zr1": [-5.02, -4.0, -1.79], "O43": [-3.76, 5.28, -1.87], "Zr35": [-2.94, -4.12, -4.56], "O171": [-1.36, -5.29, -4.37], "O224": [-4.8, -3.8, -3.79], "O47": [4.86, 5.48, -0.98]}}], "higher_forms_with_the_passivant": {"charge 0": {"HSE06": [{"eV_higher": 0.07, "net_spin_moment_mu_B": 0, "new_bonds_angstrom": {"Zr6–O79": 2.4, "Zr8–O71": 2.4, "Zr9–O100": 2.51, "Zr10–O210": 2.4, "Zr14–O50": 2.28, "Zr19–O76": 2.44, "Zr20–F227": 2.04, "Zr23–O215": 2.34, "Zr24–F226": 2.18, "Zr24–F227": 2.15, "Zr39–O105": 2.41, "Zr40–O209": 2.16, "Zr40–F226": 2.1, "O44–Si136": 1.95}, "broken_bonds_angstrom": {"Zr9–O204": 3.09, "Zr10–O220": 3.01, "Zr11–O69": 3.34, "Zr17–O78": 3.03, "Zr20–O50": 3.62, "Zr24–O195": 3.26, "Zr28–O89": 3.14, "Zr35–O43": 3.21}}], "r²SCAN": [{"eV_higher": 0.04, "net_spin_moment_mu_B": 0, "new_bonds_angstrom": {"Zr6–O79": 2.45, "Zr8–O71": 2.39, "Zr9–O100": 2.49, "Zr10–O210": 2.38, "Zr14–O50": 2.29, "Zr19–O76": 2.45, "Zr20–F227": 2.06, "Zr23–O215": 2.33, "Zr24–F226": 2.17, "Zr24–F227": 2.16, "Zr40–O209": 2.18, "Zr40–F226": 2.12, "O44–Si136": 1.95}, "broken_bonds_angstrom": {"Zr9–O204": 3.08, "Zr10–O220": 2.98, "Zr11–O69": 3.32, "Zr17–O78": 3.02, "Zr20–O50": 3.6, "Zr24–O195": 3.25, "Zr28–O89": 3.1, "Zr37–O184": 3.04}}, {"eV_higher": 0.09, "net_spin_moment_mu_B": 0, "new_bonds_angstrom": {"Zr8–O71": 2.52, "Zr9–O100": 2.52, "Zr14–O50": 2.31, "Zr19–O76": 2.49, "Zr20–F227": 2.05, "Zr24–F226": 2.21, "Zr24–F227": 2.14, "Zr40–O209": 2.17, "Zr40–F226": 2.1, "O44–Si136": 1.92}, "broken_bonds_angstrom": {"Zr9–O204": 3.06, "Zr11–O69": 3.12, "Zr17–O78": 2.89, "Zr20–O50": 3.55, "Zr24–O195": 3.08, "Zr28–O89": 3.07}}]}}, "charges_tried_and_not_held_with_the_passivant": {"r²SCAN": {"+2": "the charge or a change of bonds went elsewhere in the stack", "+1": "a hole lay in the stack's own filled states, wholly or in part"}}, "run_times": ["r²SCAN relaxation in our DFT code (225 atoms): 62 s on 16 vCPUs (AMD EPYC).", "search of the defect's forms with the learned potential PET-MAD, 4 runs (224 to 226 atoms): 140 to 275 s each on 16 vCPUs (AMD EPYC, Intel Xeon).", "r²SCAN single point with a search for lower states in our DFT code (225 atoms): 164 s on 16 vCPUs (AMD EPYC).", "r²SCAN rough single points on the proposed forms in our DFT code, 7 runs (224 to 226 atoms): 44 to 150 s each on 16 vCPUs (AMD EPYC, Intel Xeon 6975P-C).", "r²SCAN relaxation in our DFT code, 30 runs (224 to 226 atoms): 13 to 47 s each on one H100.", "relaxations with a learned potential, and not DFT, 8 runs (224 to 226 atoms): 5 to 17 s each on one shared H100.", "r²SCAN single point with a search for lower states in our DFT code, 4 runs (224 to 226 atoms): 15 to 20 s each on one H100.", "HSE06 relaxation in our DFT code (225 atoms): 460 s on 16 vCPUs (AMD EPYC).", "HSE06 single point with a search for lower states in our DFT code (225 atoms): 636 s on 32 vCPUs (AMD EPYC).", "HSE06 relaxation in our DFT code, 6 runs (224 to 226 atoms): 19 to 38 s each on one H100.", "HSE06 single point with a search for lower states in our DFT code, 4 runs (224 to 226 atoms): 37 to 44 s each on one H100.", "HISS single point with a search for lower states in our DFT code, 4 runs (224 to 226 atoms): 50 to 63 s each on one H100.", "HISS single point with a search for lower states in our DFT code (225 atoms): 663 s on 32 vCPUs (AMD EPYC).", "TASK single point with a search for lower states in our DFT code, 3 runs (224 atoms): 13 to 22 s each on one H100.", "TASK single point with a search for lower states in our DFT code (225 atoms): 143 s on 16 vCPUs (AMD EPYC)."]}